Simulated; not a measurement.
{"formula": "Hf2Pt2GaSb", "space_group": "I-42d", "property": "elastic stiffness", "method": {"name": "r²SCAN, from the stresses under strains of about 1% with the atoms relaxed, at 0 K", "program": "dft", "known_error": "In our tests of r²SCAN on semiconductors and insulators without moments, the bulk modulus was typically 6% from the measured one (167 crystals), and the shear modulus 4%, mostly too high (57)."}, "notes": ["The constants are the independent ones, in Voigt's notation, with x along a and y in the plane of a and b.", "The first three moduli are a polycrystal's, as Hill's means of Reuss's and Voigt's bounds, and they give the sound speeds and the Debye temperature. The hydrostatic bulk modulus is a single crystal's, in the limit of zero pressure. The minimum conductivity is Cahill's estimate of what vibrations alone would carry in the same solid fully disordered, at high temperature, and isn't the crystal's.", "An elastically stable crystal can still have unstable vibrations.", "The values leave out spin–orbit coupling.", "The remaining notes are on the crystal's structure and ground state.", "In an intermetallic compound, boride, carbide or silicide of a transition metal, the gap in r²SCAN can be too wide as well as too narrow.", "With spin–orbit coupling a gap in r²SCAN is usually too narrow, so it needn't be nearer the real one than the gap without."], "values": {"bulk_modulus_GPa": 153, "shear_modulus_GPa": 67.4, "young_modulus_GPa": 176, "poisson_ratio": 0.31, "elastically_stable": true, "elastic_constants_GPa": {"C11": 224, "C12": 119, "C13": 118, "C33": 222, "C44": 79.8, "C66": 79.6}, "density_g_per_cm3": 12.7, "hydrostatic_bulk_modulus_GPa": 153, "bulk_modulus_bounds_GPa": [153, 153], "shear_modulus_bounds_GPa": [66.0, 68.8], "universal_anisotropy_index": 0.22, "bulk_over_shear_modulus": 2.27, "young_moduli_along_x_y_z_GPa": [141, 141, 141], "linear_compressibilities_along_x_y_z_per_TPa": [2.15, 2.15, 2.23], "longitudinal_sound_speed_km_per_s": 4.37, "transverse_sound_speed_km_per_s": 2.3, "mean_sound_speed_km_per_s": 2.57, "debye_temperature_K": 280, "minimum_lattice_thermal_conductivity_W_per_m_K": 0.67}, "structure": {"cell": {"a": 6.26, "c": 12.493}, "sites": [["Hf", "8c", 0, 0, 0.2443], ["Pt", "8d", 0.245, 0.25, 0.125], ["Ga", "4a", 0, 0, 0], ["Sb", "4b", 0, 0, 0.5]], "relaxed_in": "r²SCAN", "starting_structure": "a calculated one from the Open Quantum Materials Database"}, "ground_state": {"method": "r²SCAN", "program": "dft", "energy_above_hull_meV_per_atom": 0, "magnetic_order": "none"}, "run_times": {"this_property": ["r²SCAN relaxation in a fixed cell for the elastic constants, 2 runs (12 atoms, 75 k-points, 4 steps): 20 to 21 s each on 16 vCPUs (AMD EPYC).", "r²SCAN relaxation in a fixed cell for the elastic constants, 2 runs (12 atoms, 75 k-points, 4 steps): 63 to 65 s each on 4 vCPUs (AMD EPYC).", "Together these used 19 vCPU-minutes."]}}